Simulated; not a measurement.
{"material": "amorphous SiO₂/largely crystalline HfO₂ with an oxide layer of 50% In and 50% U", "family": "dipole layers between amorphous silica and largely crystalline hafnia", "design": {"dopant": "U", "codopant": "In", "share": 50}, "added_cations_1e14_per_cm2": {"In": 3.63, "U": 3.63}, "method": "Learned potentials made this structure. NEP89 quenched the two films, and PET-MAD relaxed them, and then, with every mass set to 25 u, melted the middle of the stack at 5000 K, held it at 3200 K for 4.5 ps, cooled it to 1400 K in 9 ps and then to 100 K, and relaxed it. r²SCAN at 500 eV (PAW, Γ point, dipole correction) then relaxed it for up to 12 steps, towards 0.12 eV/Å. Atoms tagged 0 stayed where the potentials put them, and those tagged 2 moved as one body. The undoped stacks' and crystalline oxides' values were calculated beforehand in the DFT code, with the same PAW files. A threshold shift is the vacuum step of a blank, which is the same stack with a layer of HfO₂, less this stack's.", "check_against_measurements": "This method missed its check: for six elements, differences between mean shifts were 0.32 V off, where 0.25 was allowed and predicting no change gives 0.44. That supports a large change's direction, and not its size. The other quantities are unchecked. No measured shift was compared for In. No measured shift was compared for U.", "limits": "There is no silicon channel, gate metal or fixed charge, and the layer was put at the interface by hand. The potentials have no explicit long-range electrostatics. PET-MAD's energies favour large dipoles more than r²SCAN's do, so it probably exaggerates differences between layers. The slab's free faces can set its gap. The melt's height is fixed by an assumed volume for each oxide, which the added thickness mostly repeats.", "note": "This is one small glass. Its step scatters from glass to glass by 0.6 to 1.2 V, depending on the layer, so only the mean of many is a prediction. A state's shares are as the DFT code divides it among the atoms, and another division would give other shares.", "zero_of_the_shifts": "The blank only adds HfO₂ to HfO₂, which should shift nothing, yet its vacuum step lies 0.26 ± 0.05 V from that of the stack with no layer, for an unknown cause. So the zero of these shifts is unsure by about that much, and those from the blank were mostly more negative than the measured ones. This layer's mean shift is negative from the blank and positive from the stack with no layer, so the calculation doesn't show which way it moves a threshold.", "threshold_shift_of_all_cells_V": {"mean": -0.14, "standard_error": 0.062, "cells": 125, "mean_from_the_stack_with_no_layer": 0.115}, "r2SCAN": {"vacuum_step_hafnia_less_silica_eV": -1.349, "slab_gap_eV": 1.621, "highest_filled_state_shares": {"O": 0.95, "Si": 0.0, "Hf": 0.02, "U": 0.0, "In": 0.03}, "lowest_empty_state_shares": {"O": 0.1, "Si": 0.0, "Hf": 0.0, "U": 0.89, "In": 0.0}, "threshold_shift_V": -0.244, "largest_force_left_eV_per_angstrom": 0.076, "dopants": {"In": {"effective_coordination_number": 4.55, "oxygen_bond_angstrom": 2.113, "share_of_its_oxygens_on_Si": 0.12, "share_of_its_oxygens_on_Hf": 0.44}, "U": {"effective_coordination_number": 4.68, "oxygen_bond_angstrom": 2.022, "share_of_its_oxygens_on_Si": 0.0, "share_of_its_oxygens_on_Hf": 0.53}}, "Si_O_Si_bridges": 47, "oxygens_on_one_Si": 2, "O_O_bonds": 0}, "structure_from_the_learned_potentials": {"cell_angstrom": [10.5, 10.5, 30.0], "elements": "O O O Si O O Si O O Si Si Si O O Si Si O Si O Si O Si Si Si O O Si O Si O O O Si Si O O Si O O Si O O Si O O O O O O O O O O Si O Si Si O O Si O O O O O O O O Si O O O O O O O Hf Hf Hf Hf Hf Hf O Hf O Hf O O O O Hf O Hf O O O Hf O O Hf O O O O O O Hf Hf O O O O Hf Hf O O O O O O O O O O Hf O O O O O Hf Hf Hf Hf O Hf O Hf O O O O O Hf O U O O O U U O In O O In O In O In O O O O O U O O O O", "tags": "10010000100000111011110111110010001010000100001011110011000110000111010121122221211111121222112222112211111121212121211121222121221122221212122111111111111111111111111111", "positions_angstrom": [[1.434, 10.078, 12.79], [1.394, 6.51, 7.59], [8.62, 4.161, 5.333], [0.441, 6.676, 11.306], [8.257, 10.079, 8.873], [5.277, 7.773, 5.805], [3.845, 8.242, 6.373], [9.301, 0.424, 6.771], [5.016, 8.246, 10.359], [4.896, 7.31, 9.083], [1.675, 0.043, 8.959], [8.517, 4.153, 8.461], [9.757, 8.275, 7.504], [2.667, 0.768, 7.922], [8.213, 10.268, 10.53], [7.01, 2.491, 11.231], [5.619, 2.386, 12.098], [6.628, 7.547, 6.659], [4.208, 5.956, 9.733], [2.746, 0.064, 11.974], [4.078, 1.969, 10.035], [5.956, 6.366, 12.978], [4.367, 3.67, 6.376], [5.506, 8.947, 11.729], [9.621, 9.777, 11.185], [9.867, 5.524, 11.741], [8.345, 5.09, 11.397], [0.241, 7.842, 12.419], [2.022, 5.938, 6.208], [6.277, 7.185, 8.226], [6.881, 9.637, 11.218], [3.202, 4.806, 6.241], [3.911, 0.792, 6.911], [8.727, 9.536, 7.422], [6.484, 2.772, 9.702], [3.847, 7.892, 7.977], [10.417, 9.44, 12.6], [3.892, 2.138, 5.953], [4.679, 3.568, 7.965], [0.535, 7.675, 8.311], [0.061, 2.708, 6.502], [7.925, 3.621, 11.933], [7.195, 4.681, 6.003], [7.486, 8.92, 6.591], [1.434, 8.998, 8.555], [0.747, 5.16, 5.491], [9.533, 9.915, 13.855], [3.81, 9.864, 6.13], [0.089, 7.133, 9.782], [8.046, 1.286, 11.056], [5.939, 8.011, 12.99], [3.076, 1.599, 12.411], [7.202, 4.192, 7.541], [10.064, 4.243, 6.153], [7.187, 6.08, 11.934], [3.513, 5.59, 11.177], [5.148, 2.332, 8.894], [7.341, 6.294, 5.942], [0.371, 0.977, 8.757], [4.073, 2.525, 11.555], [2.268, 0.002, 10.435], [2.702, 7.331, 5.618], [9.688, 4.899, 7.604], [8.979, 2.593, 8.578], [5.714, 4.137, 5.525], [1.992, 6.157, 11.308], [3.461, 4.002, 11.445], [8.273, 4.996, 9.786], [9.943, 1.676, 7.626], [4.186, 9.806, 12.175], [5.21, 1.019, 7.907], [3.247, 8.703, 17.206], [10.012, 0.761, 24.667], [10.006, 9.583, 21.011], [1.139, 4.475, 15.827], [1.262, 3.154, 22.651], [3.015, 4.571, 23.132], [1.262, 1.909, 24.239], [8.268, 7.153, 24.242], [10.048, 5.578, 19.36], [6.514, 4.572, 23.132], [8.295, 2.882, 20.569], [6.653, 0.273, 17.161], [8.276, 8.174, 20.616], [1.285, 6.785, 18.789], [1.184, 6.197, 16.707], [8.28, 6.895, 18.954], [8.274, 8.403, 22.66], [8.342, 4.303, 19.04], [1.264, 5.682, 22.852], [10.015, 9.817, 23.145], [1.266, 8.403, 22.659], [1.259, 2.844, 20.458], [8.368, 9.375, 18.972], [10.018, 8.45, 24.621], [3.014, 8.452, 24.615], [8.264, 1.906, 24.237], [3.012, 3.204, 24.607], [0.438, 8.007, 16.189], [9.031, 8.148, 17.297], [10.013, 3.202, 24.612], [4.763, 0.433, 22.848], [9.691, 10.161, 16.954], [4.656, 7.346, 15.409], [6.563, 9.595, 21.0], [7.271, 8.229, 16.477], [4.708, 8.247, 20.538], [3.029, 5.545, 19.264], [4.766, 5.686, 22.844], [7.149, 1.889, 14.977], [6.511, 3.203, 24.603], [2.916, 1.772, 20.543], [3.012, 9.82, 23.141], [6.562, 0.397, 19.317], [3.019, 6.009, 24.66], [6.605, 4.395, 20.941], [8.266, 0.43, 22.853], [10.026, 1.742, 20.868], [5.024, 1.603, 18.647], [3.048, 9.448, 20.999], [3.013, 0.763, 24.663], [5.271, 9.309, 18.836], [1.261, 0.431, 22.854], [4.761, 3.159, 22.648], [6.513, 9.82, 23.14], [6.44, 1.837, 20.794], [6.515, 6.009, 24.659], [2.992, 4.291, 20.959], [8.269, 3.154, 22.651], [8.266, 5.682, 22.848], [9.968, 0.36, 19.303], [4.586, 2.752, 20.478], [4.762, 1.909, 24.233], [4.767, 7.156, 24.238], [10.014, 6.007, 24.664], [10.015, 4.569, 23.136], [6.124, 5.409, 14.293], [1.265, 7.154, 24.243], [3.013, 7.004, 20.659], [6.516, 8.451, 24.612], [6.891, 3.148, 17.131], [4.765, 8.408, 22.656], [6.511, 0.763, 24.661], [1.35, 8.298, 20.48], [9.543, 2.484, 16.069], [5.373, 1.552, 16.392], [8.261, 1.484, 19.057], [10.083, 7.065, 20.728], [1.264, 4.334, 18.969], [5.141, 8.503, 16.856], [6.505, 5.511, 19.152], [3.137, 5.681, 17.164], [8.804, 0.64, 15.321], [4.476, 3.171, 15.768], [10.004, 4.291, 20.984], [4.685, 5.267, 15.831], [4.73, 10.324, 15.633], [1.083, 2.667, 16.74], [9.741, 5.984, 17.275], [1.449, 9.796, 16.809], [2.23, 1.067, 16.246], [4.729, 4.262, 19.067], [4.808, 6.835, 18.891], [6.503, 7.04, 20.744], [6.44, 5.638, 17.137], [7.984, 3.944, 15.837], [0.92, 9.445, 18.871], [0.723, 1.818, 18.656], [4.46, 6.106, 12.373], [8.883, 4.828, 14.604]]}, "structure_after_r2SCAN": {"cell_angstrom": [10.5, 10.5, 30.0], "elements": "O O O Si O O Si O O Si Si Si O O Si Si O Si O Si O Si Si Si O O Si O Si O O O Si Si O O Si O O Si O O Si O O O O O O O O O O Si O Si Si O O Si O O O O O O O O Si O O O O O O O Hf Hf Hf Hf Hf Hf O Hf O Hf O O O O Hf O Hf O O O Hf O O Hf O O O O O O Hf Hf O O O O Hf Hf O O O O O O O O O O Hf O O O O O Hf Hf Hf Hf O Hf O Hf O O O O O Hf O U O O O U U O In O O In O In O In O O O O O U O O O O", "tags": "10010000100000111011110111110010001010000100001011110011000110000111010121122221211111121222112222112211111121212121211121222121221122221212122111111111111111111111111111", "positions_angstrom": [[1.414, 10.068, 12.78], [1.394, 6.51, 7.59], [8.62, 4.161, 5.333], [0.529, 6.668, 11.29], [8.257, 10.079, 8.873], [5.277, 7.773, 5.805], [3.845, 8.242, 6.373], [9.301, 0.424, 6.771], [4.986, 8.284, 10.334], [4.896, 7.31, 9.083], [1.675, 0.043, 8.959], [8.517, 4.153, 8.461], [9.757, 8.275, 7.504], [2.667, 0.768, 7.922], [8.222, 10.337, 10.503], [7.021, 2.517, 11.236], [5.618, 2.389, 12.091], [6.628, 7.547, 6.659], [4.258, 5.945, 9.734], [2.726, 0.085, 11.973], [4.067, 1.996, 10.034], [6.159, 6.484, 12.828], [4.367, 3.67, 6.376], [5.502, 9.045, 11.652], [9.614, 9.768, 11.125], [10.024, 5.431, 11.639], [8.464, 5.121, 11.35], [0.219, 7.828, 12.385], [2.022, 5.938, 6.208], [6.277, 7.185, 8.226], [6.81, 9.811, 11.114], [3.202, 4.806, 6.241], [3.911, 0.792, 6.911], [8.727, 9.536, 7.422], [6.489, 2.759, 9.704], [3.847, 7.892, 7.977], [10.394, 9.429, 12.542], [3.892, 2.138, 5.953], [4.679, 3.568, 7.965], [0.535, 7.675, 8.311], [0.061, 2.708, 6.502], [7.882, 3.715, 11.915], [7.195, 4.681, 6.003], [7.486, 8.92, 6.591], [1.434, 8.998, 8.555], [0.747, 5.16, 5.491], [9.456, 9.926, 13.745], [3.81, 9.864, 6.13], [0.145, 7.122, 9.784], [8.124, 1.357, 11.078], [6.061, 8.11, 12.855], [3.051, 1.622, 12.402], [7.202, 4.192, 7.541], [10.064, 4.243, 6.153], [7.425, 6.26, 11.836], [3.598, 5.61, 11.192], [5.148, 2.332, 8.894], [7.341, 6.294, 5.942], [0.371, 0.977, 8.757], [4.068, 2.541, 11.554], [2.255, 0.014, 10.439], [2.702, 7.331, 5.618], [9.688, 4.899, 7.604], [8.979, 2.593, 8.578], [5.714, 4.137, 5.525], [2.113, 6.255, 11.371], [3.479, 4.031, 11.482], [8.29, 5.016, 9.762], [9.943, 1.676, 7.626], [4.171, 9.831, 12.169], [5.21, 1.019, 7.907], [3.441, 8.851, 16.677], [10.229, 1.044, 24.118], [10.208, 9.861, 20.454], [1.377, 4.705, 15.261], [1.48, 3.437, 22.102], [3.232, 4.854, 22.584], [1.48, 2.192, 23.69], [8.486, 7.436, 23.693], [10.243, 5.848, 18.835], [6.732, 4.856, 22.583], [8.544, 3.152, 20.021], [7.067, 0.699, 16.572], [8.51, 8.48, 20.073], [1.47, 7.063, 18.272], [1.373, 6.412, 16.179], [8.503, 7.191, 18.422], [8.491, 8.686, 22.111], [8.524, 4.578, 18.493], [1.482, 5.965, 22.303], [10.233, 10.101, 22.596], [1.483, 8.686, 22.11], [1.492, 3.11, 19.904], [8.561, 9.672, 18.43], [10.236, 8.733, 24.073], [3.231, 8.735, 24.066], [8.481, 2.19, 23.688], [3.23, 3.487, 24.058], [0.647, 8.242, 15.68], [9.238, 8.409, 16.756], [10.23, 3.486, 24.064], [4.981, 0.716, 22.3], [9.975, 10.43, 16.55], [4.777, 7.416, 14.978], [6.757, 9.878, 20.431], [7.5, 8.542, 15.937], [4.893, 8.582, 20.003], [3.205, 5.836, 18.797], [4.983, 5.969, 22.295], [7.279, 2.283, 14.478], [6.729, 3.486, 24.054], [3.169, 2.056, 19.949], [3.229, 10.103, 22.592], [6.837, 0.675, 18.735], [3.236, 6.292, 24.112], [6.792, 4.666, 20.401], [8.483, 0.713, 22.304], [10.275, 2.018, 20.313], [5.288, 1.872, 18.019], [3.277, 9.752, 20.433], [3.231, 1.046, 24.114], [5.541, 9.579, 18.213], [1.479, 0.714, 22.305], [4.979, 3.443, 22.1], [6.731, 10.104, 22.592], [6.67, 2.114, 20.204], [6.733, 6.293, 24.111], [3.218, 4.557, 20.431], [8.487, 3.437, 22.102], [8.484, 5.966, 22.3], [10.225, 0.633, 18.728], [4.824, 3.046, 19.935], [4.98, 2.192, 23.684], [4.984, 7.439, 23.69], [10.232, 6.291, 24.116], [10.233, 4.852, 22.588], [6.442, 5.494, 14.121], [1.483, 7.438, 23.694], [3.198, 7.3, 20.181], [6.734, 8.735, 24.064], [6.869, 3.63, 16.524], [4.982, 8.691, 22.108], [6.729, 1.046, 24.112], [1.546, 8.562, 19.947], [9.691, 2.744, 15.575], [5.544, 1.79, 15.837], [8.52, 1.78, 18.506], [10.281, 7.338, 20.203], [1.457, 4.626, 18.468], [5.334, 8.599, 16.37], [6.706, 5.822, 18.68], [3.297, 5.893, 16.726], [8.809, 0.858, 15.068], [4.481, 3.323, 15.246], [10.198, 4.564, 20.439], [4.85, 5.34, 15.53], [5.048, 10.456, 15.199], [1.3, 2.872, 16.114], [9.936, 6.208, 16.74], [1.685, 10.01, 16.269], [2.467, 1.267, 15.678], [4.929, 4.554, 18.526], [4.95, 7.142, 18.437], [6.724, 7.317, 20.207], [6.567, 6.162, 16.728], [8.176, 4.233, 15.287], [1.208, 9.734, 18.358], [0.969, 2.107, 18.081], [4.664, 6.074, 12.325], [9.192, 5.079, 14.128]]}, "run_times": ["melt and quench of 2 cells with the learned potential PET-MAD, 64 runs (170 atoms): 2,720 to 5,560 s each on 4 vCPUs (AMD EPYC, Intel Xeon).", "r²SCAN relaxation, 128 runs (170 atoms): 458 to 3,159 s each on 16 vCPUs (AMD EPYC, Intel Xeon).", "HSE06 single point, 4 runs (170 atoms): 828 to 1,350 s each on 16 vCPUs (AMD EPYC, Intel Xeon)."]}